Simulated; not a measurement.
{"formula": "Pt2InS3", "space_group": "P-3m1", "property": "orbital make-up of the electronic states", "method": {"name": "r²SCAN, with Löwdin's projections of the states", "program": "our DFT code", "known_error": "In our tests on 61 crystals, our DFT code and VASP agreed within 0.05 eV on a centre and 1 point on a share nine times in ten, but another choice of orbitals often changes a share by 10 to 60% of itself, and typically moves a centre by 0.1 eV, or by 0.3 for an early metal's d and 0.7 for a metal's p."}, "notes": ["Our DFT code projects the states on free atoms' orbitals, made orthogonal by Löwdin's method, and our own script averages over energy, so counts and shares are approximate.", "A shell's centre is the mean energy of the middle 80% of its filled states, over all its element's atoms, and its marks are the means around their 10% and 90% points. Its count includes its share of the bonds, so a formally empty shell has one too.", "Energies are from the Fermi level, and states are counted down to −12 eV, or −17 for In 5s, In 5p and S 3p. A shell may have gaps between its marks, so its centre is a mean and needn't be a level. Weight in a distant band can pull a mark far out, and the centre too.", "Densities of states are of both spins, and are converged to about 5%, except beside narrow peaks and in dips. Those at the Fermi level are averaged over about 0.1 eV, so beside a steep edge they take in its tail.", "The rest of the states lies in shells that aren't named, such as most elements' outer s, or in no orbital, as between the atoms. Most metals' empty p shells aren't projected on, so their neighbours' counts and shares take in part of that weight.", "These states are calculated without spin–orbit coupling, which would split In 5p and Pt 5d."], "values": {"filled_shells": {"Pt 5d": {"electrons_per_atom": 8.6, "centre_eV": -4.46, "lower_mark_eV": -7.0, "upper_mark_eV": -2.4}, "In 5s": {"electrons_per_atom": 1.6, "centre_eV": -4.93, "lower_mark_eV": -8.2, "upper_mark_eV": -0.8}, "In 5p": {"electrons_per_atom": 1.4, "centre_eV": null, "lower_mark_eV": null, "upper_mark_eV": -1.5}, "S 3p": {"electrons_per_atom": 4.4, "centre_eV": -4.94, "lower_mark_eV": -7.6, "upper_mark_eV": -2.1}}, "states_at_the_fermi_level_per_eV_per_atom": 0.26, "mean_states_per_eV_per_atom_in_ranges_from_the_fermi_level": {"−1.5 to 0 eV": 0.16, "−0.3 to 0 eV": 0.13, "0 to 0.3 eV": 0.44, "0 to 1.5 eV": 0.52}, "shares_at_the_fermi_level_percent": {"S 3p": 31, "Pt 5d": 30, "In 5p": 19, "In 5s": 8, "the rest": 12}, "states_at_the_fermi_level_per_eV_per_atom_of_its_element": {"Pt 5d": 0.23, "In 5s": 0.13, "In 5p": 0.29, "S 3p": 0.16}}, "structure": {"cell": {"a": 7.231, "c": 5.167}, "sites": [["Pt", "1a", 0, 0, 0], ["Pt", "3e", 0.5, 0, 0], ["In", "2d", "1/3", "2/3", 0.377], ["S", "6i", 0.1727, 0.8273, 0.7728]], "relaxed_in": "r²SCAN", "starting_structure": "a calculated one, made by putting other elements into a structure from the Materials Project or the Crystallography Open Database and relaxing it with the learned potential PET-OMat"}, "ground_state": {"method": "r²SCAN", "program": "our DFT code", "energy_above_hull_meV_per_atom": 95, "magnetic_order": "none"}, "repeats": [{"of": "the analysis of the shells", "report": ["Where the record gives no value, any figure that this repeat has for it isn't a value either.", "Our own script projected VASP's r²SCAN states of our DFT code's structure on free atoms' orbitals, made orthogonal by Löwdin's method, so counts and shares are approximate.", "Filled states per atom, of the shells that this analysis covers, with their centre, and in brackets their mean energies around the 10% and the 90% mark: Pt 5d, 8.6 electrons at −4.46 eV (−6.98 to −2.44); In 5s, 1.6 electrons at −4.89 eV (−8.20 to −0.83); In 5p, 1.4 electrons at −5.94 eV (−14.99 to −1.49); S 3p, 4.4 electrons at −4.94 eV (−7.65 to −2.13).", "Energies are from the Fermi level, and states are counted down to −12 eV, or −17 for In 5s, In 5p and S 3p. A shell may have gaps between its marks, and a little weight in a distant band can pull either one far out."]}, {"of": "the analysis of the Fermi level", "report": ["Where the record gives no value, any figure that this repeat has for it isn't a value either.", "Our own script projected VASP's r²SCAN states of our DFT code's structure on free atoms' orbitals, made orthogonal by Löwdin's method, so counts and shares are approximate.", "States at the Fermi level, per eV and per atom of each element: Pt 5d 0.221, In 5s 0.126, In 5p 0.287 and S 3p 0.154. So the states there are 29% Pt 5d, 8% In 5s, 19% In 5p, 31% S 3p and 12% in other orbitals.", "All the states, of both spins, per eV and atom: 0.250 at the Fermi level. Below it they average 0.131 over 0.3 eV and 0.164 over 1.5 eV, and above it 0.442 and 0.518.", "Within 1.5 eV of the Fermi level, and averaged over about 0.1 eV, that density is highest (0.67) at +1.00 eV, and stays above half of that from +0.03 to +1.43 eV. It is lowest (0.056) at −1.05 eV."]}], "notes_on_the_results": {"notes": ["Part of In 5p lies far down, among the s bands, which pull its lower mark down to −15.0 eV, and can pull its centre too, which comes out at −5.94 eV, so neither is given as a value.", "Within 1.5 eV of the Fermi level the density of states, per eV and atom and averaged over about 0.1 eV, is highest (0.67) at +1.00 eV. It stays above half of that from +0.03 to +1.43 eV. Within 1.5 eV of the Fermi level it is lowest (0.055) at −1.05 eV."]}, "run_times": {"this_property": ["Our DFT code, r²SCAN single point with density of states (12 atoms, 252 k-points, 1,573-point k-mesh for the density of states): 15 s on 16 vCPUs (AMD EPYC)."]}}